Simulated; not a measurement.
{"series": "XPS shifts: oxygen vacancies in amorphous Ga–Zn oxide (Ga:Zn = 1:5)", "what_changes": "the site", "about": "These values are gathered from the members' own records, and the series may have further members that aren't given here. A pair of members is compared in the methods that have both. The methods disagree on it if two put it in opposite orders, each by more than any stated margin, and it's otherwise too close to tell if one is within that margin. Signs are counted likewise. A percentage is null where the mean size is within the margin. Agreement between methods doesn't show that they're right.", "quantities": [{"quantity": "the change from the perfect film in the mean initial-state shift of the O within 4 Å of the defect at charge 0, in eV", "methods_and_checks": ["Plane-wave PAW DFT in VASP 6.6.1, with the potentials In_d, Ga_d_GW, Zn, O and H, at 450 eV, in a periodic amorphous cell of about 72 metal atoms, made self-consistent at the one k-point (¼, ¼, ¼). Each run begins with a rough one in PBEsol, which in a charged cell gives a BRMIX warning, as it starts from neutral atoms. Every run is a single point at a structure that r²SCAN relaxed in our DFT code, in a cell that a learned potential had quenched. A defect's structure is a minimum from a search about one site. It needn't be the lowest there, nor its charge the stable one. The cell has one defect for about 100 O, and a uniform background cancels any charge. Its O are matched to the perfect film's by the least movement, which also names any vacant site, and a distance from the defect is from the nearest of that site and its H. r²SCAN and LAK are meta-GGAs, and HSE06 is a screened hybrid. A shift is a core electron's binding energy, as XPS sees it, less its element's mean in the perfect cell. An initial-state shift has no hole, and is that of the depth of r²SCAN's 1s level, for the metals too. A shift with the hole comes from the cost in total energy of taking an electron from one atom's O 1s, In 3d, Ga 2p or Zn 2p shell and out of the cell, while the valence electrons relax, without spin, and the atoms and the other core electrons are held. That cost less the 1s level's depth is set against its mean over eight O, or two atoms of that metal, drawn at random from the perfect cell, and the difference is added to the initial-state shift. A defect's cell is aligned with the perfect one on the levels of the half of the atoms that lie furthest from the defect. The atoms described are any hydroxyl's O, the nearest metal to any H on metal and, where electrons are trapped, the nearby metal or pair of metals whose spheres gain most s electrons in r²SCAN. Beside an H, those must also match the metals that hold the electrons in our DFT code. If that leaves no O or no metal, the most changed one is added, which is that within 4 Å whose 1s level the defect moves most, up or down. In, Ga and Zn count as bonded to O within 2.65, 2.35 and 2.5 Å, and to H within 2.45, 2.2 and 2.25, and H to O within 1.3. An initial-state shift can have the wrong sign beside a defect: in our first 450 or so defects, r²SCAN's hole added 0.4 to 1.0 eV at a hydroxyl, and took 0.3 to 1.0 eV from a metal with trapped electrons, 0.2 ± 0.1 from a hydride's metal and 0.1 ± 0.2 from an O beside a vacancy. Beside a charged defect that was alone, with no free carriers, the shifts would be roughly 0.2 eV higher for each positive charge and lower for each negative one, which can be 100% of them, and that isn't added. The few drawn atoms leave the zero of the shifts with a hole unsure by about 0.04 eV, or 8% of a shift of 0.5 eV. In five defects' cells, a cutoff of 600 eV or four k-points moved r²SCAN's shifts by at most 0.01 eV, or 2% of their mean size. Between gases, such shifts were within about 5% of those of PySCF with all electrons, though each metal had only two or three gases. No larger cell was tried, and no second code has repeated a film. Against hydroxyls' measured O 1s shifts in eight crystalline hydroxides and oxyhydroxides, r²SCAN's were 14% (0.16 eV) off on average, mostly too small, which passes our bar of 25%. LAK's and HSE06's were 12% off. In amorphous InGaZnO₄, ZnGa₂O₄ and ZnAl₂O₄, seven separations of O 1s from a metal's line, less the same in that metal's own oxide, were 92% (0.23 eV) off in r²SCAN, which misses that bar, though the sources themselves scatter by 0.1 to 0.3 eV. The shifts of metal–metal bonds in GaSe and InSe had the right sign and were 33% too small, but are too few for a test. No shift at a vacancy or a hydride was checked."], "members": [{"member": "cell 1, site 107", "r²SCAN": 0.08}, {"member": "cell 1, site 130", "r²SCAN": 0.0}, {"member": "cell 1, site 76"}, {"member": "cell 1, site 86", "r²SCAN": -0.01}, {"member": "cell 2, site 108", "r²SCAN": -0.14}, {"member": "cell 2, site 142", "r²SCAN": 0.03}, {"member": "cell 2, site 72", "r²SCAN": 0.01}, {"member": "cell 2, site 83", "r²SCAN": 0.05}, {"member": "cell 3, site 119", "r²SCAN": 0.04}, {"member": "cell 3, site 146"}, {"member": "cell 3, site 84", "r²SCAN": 0.0}, {"member": "cell 3, site 90"}, {"member": "cell 4, site 130", "r²SCAN": -0.1}, {"member": "cell 4, site 141", "r²SCAN": 0.05}, {"member": "cell 4, site 143", "r²SCAN": 0.0}, {"member": "cell 4, site 96", "r²SCAN": 0.03}, {"member": "cell 5, site 116", "note": "Its form leaves a lasting rearrangement of the film."}, {"member": "cell 5, site 117", "r²SCAN": 0.04}, {"member": "cell 5, site 128", "r²SCAN": 0.11}, {"member": "cell 5, site 81", "r²SCAN": -0.01}, {"member": "cell 6, site 100", "r²SCAN": 0.14}, {"member": "cell 6, site 113"}, {"member": "cell 6, site 72", "r²SCAN": -0.08}, {"member": "cell 6, site 91", "r²SCAN": 0.02}, {"member": "cell 7, site 113", "r²SCAN": 0.1}, {"member": "cell 7, site 124", "note": "Its form leaves a lasting rearrangement of the film.", "r²SCAN": 0.09}, {"member": "cell 7, site 131", "r²SCAN": 0.04}, {"member": "cell 7, site 147", "r²SCAN": -0.08}]}, {"quantity": "the change from the perfect film in the number of the cell's O with an initial-state shift of over +0.8 eV at charge 0", "methods_and_checks": ["Plane-wave PAW DFT in VASP 6.6.1, with the potentials In_d, Ga_d_GW, Zn, O and H, at 450 eV, in a periodic amorphous cell of about 72 metal atoms, made self-consistent at the one k-point (¼, ¼, ¼). Each run begins with a rough one in PBEsol, which in a charged cell gives a BRMIX warning, as it starts from neutral atoms. Every run is a single point at a structure that r²SCAN relaxed in our DFT code, in a cell that a learned potential had quenched. A defect's structure is a minimum from a search about one site. It needn't be the lowest there, nor its charge the stable one. The cell has one defect for about 100 O, and a uniform background cancels any charge. Its O are matched to the perfect film's by the least movement, which also names any vacant site, and a distance from the defect is from the nearest of that site and its H. r²SCAN and LAK are meta-GGAs, and HSE06 is a screened hybrid. A shift is a core electron's binding energy, as XPS sees it, less its element's mean in the perfect cell. An initial-state shift has no hole, and is that of the depth of r²SCAN's 1s level, for the metals too. A shift with the hole comes from the cost in total energy of taking an electron from one atom's O 1s, In 3d, Ga 2p or Zn 2p shell and out of the cell, while the valence electrons relax, without spin, and the atoms and the other core electrons are held. That cost less the 1s level's depth is set against its mean over eight O, or two atoms of that metal, drawn at random from the perfect cell, and the difference is added to the initial-state shift. A defect's cell is aligned with the perfect one on the levels of the half of the atoms that lie furthest from the defect. The atoms described are any hydroxyl's O, the nearest metal to any H on metal and, where electrons are trapped, the nearby metal or pair of metals whose spheres gain most s electrons in r²SCAN. Beside an H, those must also match the metals that hold the electrons in our DFT code. If that leaves no O or no metal, the most changed one is added, which is that within 4 Å whose 1s level the defect moves most, up or down. In, Ga and Zn count as bonded to O within 2.65, 2.35 and 2.5 Å, and to H within 2.45, 2.2 and 2.25, and H to O within 1.3. An initial-state shift can have the wrong sign beside a defect: in our first 450 or so defects, r²SCAN's hole added 0.4 to 1.0 eV at a hydroxyl, and took 0.3 to 1.0 eV from a metal with trapped electrons, 0.2 ± 0.1 from a hydride's metal and 0.1 ± 0.2 from an O beside a vacancy. Beside a charged defect that was alone, with no free carriers, the shifts would be roughly 0.2 eV higher for each positive charge and lower for each negative one, which can be 100% of them, and that isn't added. The few drawn atoms leave the zero of the shifts with a hole unsure by about 0.04 eV, or 8% of a shift of 0.5 eV. In five defects' cells, a cutoff of 600 eV or four k-points moved r²SCAN's shifts by at most 0.01 eV, or 2% of their mean size. Between gases, such shifts were within about 5% of those of PySCF with all electrons, though each metal had only two or three gases. No larger cell was tried, and no second code has repeated a film. Against hydroxyls' measured O 1s shifts in eight crystalline hydroxides and oxyhydroxides, r²SCAN's were 14% (0.16 eV) off on average, mostly too small, which passes our bar of 25%. LAK's and HSE06's were 12% off. In amorphous InGaZnO₄, ZnGa₂O₄ and ZnAl₂O₄, seven separations of O 1s from a metal's line, less the same in that metal's own oxide, were 92% (0.23 eV) off in r²SCAN, which misses that bar, though the sources themselves scatter by 0.1 to 0.3 eV. The shifts of metal–metal bonds in GaSe and InSe had the right sign and were 33% too small, but are too few for a test. No shift at a vacancy or a hydride was checked."], "members": [{"member": "cell 1, site 107", "r²SCAN": 0.0}, {"member": "cell 1, site 130", "r²SCAN": 0.0}, {"member": "cell 1, site 76", "r²SCAN": 1.0}, {"member": "cell 1, site 86", "r²SCAN": 0.0}, {"member": "cell 2, site 108", "r²SCAN": 0.0}, {"member": "cell 2, site 142", "r²SCAN": 0.0}, {"member": "cell 2, site 72", "r²SCAN": 1.0}, {"member": "cell 2, site 83", "r²SCAN": 0.0}, {"member": "cell 3, site 119", "r²SCAN": 0.0}, {"member": "cell 3, site 146", "r²SCAN": 0.0}, {"member": "cell 3, site 84", "r²SCAN": 0.0}, {"member": "cell 3, site 90", "r²SCAN": 1.0}, {"member": "cell 4, site 130", "r²SCAN": -1.0}, {"member": "cell 4, site 141", "r²SCAN": 0.0}, {"member": "cell 4, site 143", "r²SCAN": 0.0}, {"member": "cell 4, site 96", "r²SCAN": 0.0}, {"member": "cell 5, site 116", "note": "Its form leaves a lasting rearrangement of the film.", "r²SCAN": 1.0}, {"member": "cell 5, site 117", "r²SCAN": -1.0}, {"member": "cell 5, site 128", "r²SCAN": 0.0}, {"member": "cell 5, site 81", "r²SCAN": 0.0}, {"member": "cell 6, site 100", "r²SCAN": 0.0}, {"member": "cell 6, site 113", "r²SCAN": 1.0}, {"member": "cell 6, site 72", "r²SCAN": 1.0}, {"member": "cell 6, site 91", "r²SCAN": 2.0}, {"member": "cell 7, site 113", "r²SCAN": 0.0}, {"member": "cell 7, site 124", "note": "Its form leaves a lasting rearrangement of the film.", "r²SCAN": 2.0}, {"member": "cell 7, site 131", "r²SCAN": 2.0}, {"member": "cell 7, site 147", "r²SCAN": 2.0}]}, {"quantity": "the change from the perfect film in the mean initial-state shift of the O within 4 Å of the defect at charge +2, in eV", "methods_and_checks": ["Plane-wave PAW DFT in VASP 6.6.1, with the potentials In_d, Ga_d_GW, Zn, O and H, at 450 eV, in a periodic amorphous cell of about 72 metal atoms, made self-consistent at the one k-point (¼, ¼, ¼). Each run begins with a rough one in PBEsol, which in a charged cell gives a BRMIX warning, as it starts from neutral atoms. Every run is a single point at a structure that r²SCAN relaxed in our DFT code, in a cell that a learned potential had quenched. A defect's structure is a minimum from a search about one site. It needn't be the lowest there, nor its charge the stable one. The cell has one defect for about 100 O, and a uniform background cancels any charge. Its O are matched to the perfect film's by the least movement, which also names any vacant site, and a distance from the defect is from the nearest of that site and its H. r²SCAN and LAK are meta-GGAs, and HSE06 is a screened hybrid. A shift is a core electron's binding energy, as XPS sees it, less its element's mean in the perfect cell. An initial-state shift has no hole, and is that of the depth of r²SCAN's 1s level, for the metals too. A shift with the hole comes from the cost in total energy of taking an electron from one atom's O 1s, In 3d, Ga 2p or Zn 2p shell and out of the cell, while the valence electrons relax, without spin, and the atoms and the other core electrons are held. That cost less the 1s level's depth is set against its mean over eight O, or two atoms of that metal, drawn at random from the perfect cell, and the difference is added to the initial-state shift. A defect's cell is aligned with the perfect one on the levels of the half of the atoms that lie furthest from the defect. The atoms described are any hydroxyl's O, the nearest metal to any H on metal and, where electrons are trapped, the nearby metal or pair of metals whose spheres gain most s electrons in r²SCAN. Beside an H, those must also match the metals that hold the electrons in our DFT code. If that leaves no O or no metal, the most changed one is added, which is that within 4 Å whose 1s level the defect moves most, up or down. In, Ga and Zn count as bonded to O within 2.65, 2.35 and 2.5 Å, and to H within 2.45, 2.2 and 2.25, and H to O within 1.3. An initial-state shift can have the wrong sign beside a defect: in our first 450 or so defects, r²SCAN's hole added 0.4 to 1.0 eV at a hydroxyl, and took 0.3 to 1.0 eV from a metal with trapped electrons, 0.2 ± 0.1 from a hydride's metal and 0.1 ± 0.2 from an O beside a vacancy. Beside a charged defect that was alone, with no free carriers, the shifts would be roughly 0.2 eV higher for each positive charge and lower for each negative one, which can be 100% of them, and that isn't added. The few drawn atoms leave the zero of the shifts with a hole unsure by about 0.04 eV, or 8% of a shift of 0.5 eV. In five defects' cells, a cutoff of 600 eV or four k-points moved r²SCAN's shifts by at most 0.01 eV, or 2% of their mean size. Between gases, such shifts were within about 5% of those of PySCF with all electrons, though each metal had only two or three gases. No larger cell was tried, and no second code has repeated a film. Against hydroxyls' measured O 1s shifts in eight crystalline hydroxides and oxyhydroxides, r²SCAN's were 14% (0.16 eV) off on average, mostly too small, which passes our bar of 25%. LAK's and HSE06's were 12% off. In amorphous InGaZnO₄, ZnGa₂O₄ and ZnAl₂O₄, seven separations of O 1s from a metal's line, less the same in that metal's own oxide, were 92% (0.23 eV) off in r²SCAN, which misses that bar, though the sources themselves scatter by 0.1 to 0.3 eV. The shifts of metal–metal bonds in GaSe and InSe had the right sign and were 33% too small, but are too few for a test. No shift at a vacancy or a hydride was checked."], "members": [{"member": "cell 1, site 107", "r²SCAN": 0.28}, {"member": "cell 1, site 130", "note": "Its form leaves a lasting rearrangement of the film.", "r²SCAN": 0.29}, {"member": "cell 1, site 76", "note": "Its form leaves a lasting rearrangement of the film.", "r²SCAN": 0.23}, {"member": "cell 1, site 86", "note": "Its form lies over another that a wider search found at its site.", "r²SCAN": 0.32}, {"member": "cell 1, site 86, from a later search", "note": "Its form leaves a lasting rearrangement of the film.", "r²SCAN": 0.16}, {"member": "cell 2, site 108", "r²SCAN": 0.06}, {"member": "cell 2, site 142", "note": "Its form lies over another that a wider search found at its site.", "r²SCAN": 0.39}, {"member": "cell 2, site 72", "r²SCAN": 0.35}, {"member": "cell 2, site 83", "note": "Its form leaves a lasting rearrangement of the film.", "r²SCAN": 0.31}, {"member": "cell 3, site 119", "r²SCAN": 0.19}, {"member": "cell 3, site 146", "note": "Its form lies over another that a wider search found at its site."}, {"member": "cell 3, site 84", "note": "Its form leaves a lasting rearrangement of the film.", "r²SCAN": 0.16}, {"member": "cell 3, site 90", "note": "Its form lies over another that a wider search found at its site."}, {"member": "cell 4, site 130", "r²SCAN": 0.26}, {"member": "cell 4, site 141", "r²SCAN": 0.2}, {"member": "cell 4, site 143"}, {"member": "cell 4, site 96", "r²SCAN": 0.32}, {"member": "cell 5, site 116", "note": "Its form leaves a lasting rearrangement of the film.", "r²SCAN": 0.23}, {"member": "cell 5, site 117", "note": "Its form leaves a lasting rearrangement of the film.", "r²SCAN": -0.09}, {"member": "cell 5, site 128", "note": "Its form leaves a lasting rearrangement of the film.", "r²SCAN": 0.27}, {"member": "cell 5, site 81", "note": "Its form leaves a lasting rearrangement of the film.", "r²SCAN": 0.12}, {"member": "cell 6, site 100", "note": "Its form leaves a lasting rearrangement of the film.", "r²SCAN": 0.2}, {"member": "cell 6, site 113", "r²SCAN": 0.25}, {"member": "cell 6, site 72", "r²SCAN": 0.16}, {"member": "cell 6, site 91", "r²SCAN": 0.04}, {"member": "cell 7, site 113", "note": "Its form leaves a lasting rearrangement of the film.", "r²SCAN": 0.25}, {"member": "cell 7, site 124", "r²SCAN": 0.36}, {"member": "cell 7, site 131", "note": "Its form leaves a lasting rearrangement of the film."}, {"member": "cell 7, site 147", "r²SCAN": 0.23}]}, {"quantity": "the change from the perfect film in the number of the cell's O with an initial-state shift of over +0.8 eV at charge +2", "methods_and_checks": ["Plane-wave PAW DFT in VASP 6.6.1, with the potentials In_d, Ga_d_GW, Zn, O and H, at 450 eV, in a periodic amorphous cell of about 72 metal atoms, made self-consistent at the one k-point (¼, ¼, ¼). Each run begins with a rough one in PBEsol, which in a charged cell gives a BRMIX warning, as it starts from neutral atoms. Every run is a single point at a structure that r²SCAN relaxed in our DFT code, in a cell that a learned potential had quenched. A defect's structure is a minimum from a search about one site. It needn't be the lowest there, nor its charge the stable one. The cell has one defect for about 100 O, and a uniform background cancels any charge. Its O are matched to the perfect film's by the least movement, which also names any vacant site, and a distance from the defect is from the nearest of that site and its H. r²SCAN and LAK are meta-GGAs, and HSE06 is a screened hybrid. A shift is a core electron's binding energy, as XPS sees it, less its element's mean in the perfect cell. An initial-state shift has no hole, and is that of the depth of r²SCAN's 1s level, for the metals too. A shift with the hole comes from the cost in total energy of taking an electron from one atom's O 1s, In 3d, Ga 2p or Zn 2p shell and out of the cell, while the valence electrons relax, without spin, and the atoms and the other core electrons are held. That cost less the 1s level's depth is set against its mean over eight O, or two atoms of that metal, drawn at random from the perfect cell, and the difference is added to the initial-state shift. A defect's cell is aligned with the perfect one on the levels of the half of the atoms that lie furthest from the defect. The atoms described are any hydroxyl's O, the nearest metal to any H on metal and, where electrons are trapped, the nearby metal or pair of metals whose spheres gain most s electrons in r²SCAN. Beside an H, those must also match the metals that hold the electrons in our DFT code. If that leaves no O or no metal, the most changed one is added, which is that within 4 Å whose 1s level the defect moves most, up or down. In, Ga and Zn count as bonded to O within 2.65, 2.35 and 2.5 Å, and to H within 2.45, 2.2 and 2.25, and H to O within 1.3. An initial-state shift can have the wrong sign beside a defect: in our first 450 or so defects, r²SCAN's hole added 0.4 to 1.0 eV at a hydroxyl, and took 0.3 to 1.0 eV from a metal with trapped electrons, 0.2 ± 0.1 from a hydride's metal and 0.1 ± 0.2 from an O beside a vacancy. Beside a charged defect that was alone, with no free carriers, the shifts would be roughly 0.2 eV higher for each positive charge and lower for each negative one, which can be 100% of them, and that isn't added. The few drawn atoms leave the zero of the shifts with a hole unsure by about 0.04 eV, or 8% of a shift of 0.5 eV. In five defects' cells, a cutoff of 600 eV or four k-points moved r²SCAN's shifts by at most 0.01 eV, or 2% of their mean size. Between gases, such shifts were within about 5% of those of PySCF with all electrons, though each metal had only two or three gases. No larger cell was tried, and no second code has repeated a film. Against hydroxyls' measured O 1s shifts in eight crystalline hydroxides and oxyhydroxides, r²SCAN's were 14% (0.16 eV) off on average, mostly too small, which passes our bar of 25%. LAK's and HSE06's were 12% off. In amorphous InGaZnO₄, ZnGa₂O₄ and ZnAl₂O₄, seven separations of O 1s from a metal's line, less the same in that metal's own oxide, were 92% (0.23 eV) off in r²SCAN, which misses that bar, though the sources themselves scatter by 0.1 to 0.3 eV. The shifts of metal–metal bonds in GaSe and InSe had the right sign and were 33% too small, but are too few for a test. No shift at a vacancy or a hydride was checked."], "members": [{"member": "cell 1, site 107", "r²SCAN": 0.0}, {"member": "cell 1, site 130", "note": "Its form leaves a lasting rearrangement of the film.", "r²SCAN": 2.0}, {"member": "cell 1, site 76", "note": "Its form leaves a lasting rearrangement of the film.", "r²SCAN": 1.0}, {"member": "cell 1, site 86", "note": "Its form lies over another that a wider search found at its site.", "r²SCAN": 1.0}, {"member": "cell 1, site 86, from a later search", "note": "Its form leaves a lasting rearrangement of the film.", "r²SCAN": 1.0}, {"member": "cell 2, site 108", "r²SCAN": 2.0}, {"member": "cell 2, site 142", "note": "Its form lies over another that a wider search found at its site.", "r²SCAN": 2.0}, {"member": "cell 2, site 72", "r²SCAN": 3.0}, {"member": "cell 2, site 83", "note": "Its form leaves a lasting rearrangement of the film.", "r²SCAN": 3.0}, {"member": "cell 3, site 119", "r²SCAN": 1.0}, {"member": "cell 3, site 146", "note": "Its form lies over another that a wider search found at its site.", "r²SCAN": 1.0}, {"member": "cell 3, site 84", "note": "Its form leaves a lasting rearrangement of the film.", "r²SCAN": 1.0}, {"member": "cell 3, site 90", "note": "Its form lies over another that a wider search found at its site.", "r²SCAN": 1.0}, {"member": "cell 4, site 130", "r²SCAN": 1.0}, {"member": "cell 4, site 141", "r²SCAN": -1.0}, {"member": "cell 4, site 143", "r²SCAN": 1.0}, {"member": "cell 4, site 96", "r²SCAN": 0.0}, {"member": "cell 5, site 116", "note": "Its form leaves a lasting rearrangement of the film.", "r²SCAN": 2.0}, {"member": "cell 5, site 117", "note": "Its form leaves a lasting rearrangement of the film.", "r²SCAN": -2.0}, {"member": "cell 5, site 128", "note": "Its form leaves a lasting rearrangement of the film.", "r²SCAN": 1.0}, {"member": "cell 5, site 81", "note": "Its form leaves a lasting rearrangement of the film.", "r²SCAN": 1.0}, {"member": "cell 6, site 100", "note": "Its form leaves a lasting rearrangement of the film.", "r²SCAN": 1.0}, {"member": "cell 6, site 113", "r²SCAN": 2.0}, {"member": "cell 6, site 72", "r²SCAN": 0.0}, {"member": "cell 6, site 91", "r²SCAN": 2.0}, {"member": "cell 7, site 113", "note": "Its form leaves a lasting rearrangement of the film.", "r²SCAN": 1.0}, {"member": "cell 7, site 124", "r²SCAN": 1.0}, {"member": "cell 7, site 131", "note": "Its form leaves a lasting rearrangement of the film.", "r²SCAN": 0.0}, {"member": "cell 7, site 147", "r²SCAN": 2.0}]}, {"quantity": "the O 1s shift of the most changed O within 4 Å at charge +2, with the hole, in eV", "methods_and_checks": ["Plane-wave PAW DFT in VASP 6.6.1, with the potentials In_d, Ga_d_GW, Zn, O and H, at 450 eV, in a periodic amorphous cell of about 72 metal atoms, made self-consistent at the one k-point (¼, ¼, ¼). Each run begins with a rough one in PBEsol, which in a charged cell gives a BRMIX warning, as it starts from neutral atoms. Every run is a single point at a structure that r²SCAN relaxed in our DFT code, in a cell that a learned potential had quenched. A defect's structure is a minimum from a search about one site. It needn't be the lowest there, nor its charge the stable one. The cell has one defect for about 100 O, and a uniform background cancels any charge. Its O are matched to the perfect film's by the least movement, which also names any vacant site, and a distance from the defect is from the nearest of that site and its H. r²SCAN and LAK are meta-GGAs, and HSE06 is a screened hybrid. A shift is a core electron's binding energy, as XPS sees it, less its element's mean in the perfect cell. An initial-state shift has no hole, and is that of the depth of r²SCAN's 1s level, for the metals too. A shift with the hole comes from the cost in total energy of taking an electron from one atom's O 1s, In 3d, Ga 2p or Zn 2p shell and out of the cell, while the valence electrons relax, without spin, and the atoms and the other core electrons are held. That cost less the 1s level's depth is set against its mean over eight O, or two atoms of that metal, drawn at random from the perfect cell, and the difference is added to the initial-state shift. A defect's cell is aligned with the perfect one on the levels of the half of the atoms that lie furthest from the defect. The atoms described are any hydroxyl's O, the nearest metal to any H on metal and, where electrons are trapped, the nearby metal or pair of metals whose spheres gain most s electrons in r²SCAN. Beside an H, those must also match the metals that hold the electrons in our DFT code. If that leaves no O or no metal, the most changed one is added, which is that within 4 Å whose 1s level the defect moves most, up or down. In, Ga and Zn count as bonded to O within 2.65, 2.35 and 2.5 Å, and to H within 2.45, 2.2 and 2.25, and H to O within 1.3. An initial-state shift can have the wrong sign beside a defect: in our first 450 or so defects, r²SCAN's hole added 0.4 to 1.0 eV at a hydroxyl, and took 0.3 to 1.0 eV from a metal with trapped electrons, 0.2 ± 0.1 from a hydride's metal and 0.1 ± 0.2 from an O beside a vacancy. Beside a charged defect that was alone, with no free carriers, the shifts would be roughly 0.2 eV higher for each positive charge and lower for each negative one, which can be 100% of them, and that isn't added. The few drawn atoms leave the zero of the shifts with a hole unsure by about 0.04 eV, or 8% of a shift of 0.5 eV. In five defects' cells, a cutoff of 600 eV or four k-points moved r²SCAN's shifts by at most 0.01 eV, or 2% of their mean size. Between gases, such shifts were within about 5% of those of PySCF with all electrons, though each metal had only two or three gases. No larger cell was tried, and no second code has repeated a film. Against hydroxyls' measured O 1s shifts in eight crystalline hydroxides and oxyhydroxides, r²SCAN's were 14% (0.16 eV) off on average, mostly too small, which passes our bar of 25%. LAK's and HSE06's were 12% off. In amorphous InGaZnO₄, ZnGa₂O₄ and ZnAl₂O₄, seven separations of O 1s from a metal's line, less the same in that metal's own oxide, were 92% (0.23 eV) off in r²SCAN, which misses that bar, though the sources themselves scatter by 0.1 to 0.3 eV. The shifts of metal–metal bonds in GaSe and InSe had the right sign and were 33% too small, but are too few for a test. No shift at a vacancy or a hydride was checked."], "members": [{"member": "cell 1, site 107, O 128 (Zn4)", "r²SCAN": 0.25, "LAK": 0.23, "HSE06": 0.27}, {"member": "cell 1, site 130, O 87 (GaZn2)", "note": "Its form leaves a lasting rearrangement of the film.", "r²SCAN": 0.41, "LAK": 0.44, "HSE06": 0.42}, {"member": "cell 1, site 76, O 87 (GaZn3)", "note": "Its form leaves a lasting rearrangement of the film.", "r²SCAN": 0.51, "LAK": 0.52, "HSE06": 0.54}, {"member": "cell 1, site 86, O 102 (Zn4)", "note": "Its form lies over another that a wider search found at its site.", "r²SCAN": 1.28, "LAK": 1.29, "HSE06": 1.34}, {"member": "cell 1, site 86, from a later search, O 83 (Zn4)", "note": "Its form leaves a lasting rearrangement of the film.", "r²SCAN": -0.03, "LAK": -0.03, "HSE06": -0.05}, {"member": "cell 2, site 108, O 117 (Zn3)"}, {"member": "cell 2, site 142, O 143 (GaZn3)", "note": "Its form lies over another that a wider search found at its site.", "r²SCAN": 1.04, "LAK": 1.05, "HSE06": 1.09}, {"member": "cell 2, site 72, O 100 (GaZn2)", "r²SCAN": 0.7, "LAK": 0.72, "HSE06": 0.78}, {"member": "cell 2, site 83, O 73 (GaZn3)", "note": "Its form leaves a lasting rearrangement of the film.", "r²SCAN": 0.28, "LAK": 0.29, "HSE06": 0.31}, {"member": "cell 3, site 119, O 94 (Zn3)", "r²SCAN": -0.2, "LAK": -0.2, "HSE06": -0.25}, {"note": "Its form lies over another that a wider search found at its site."}, {"member": "cell 3, site 84, O 91 (GaZn3)", "note": "Its form leaves a lasting rearrangement of the film.", "r²SCAN": 0.44, "LAK": 0.44, "HSE06": 0.48}, {"note": "Its form lies over another that a wider search found at its site."}, {"member": "cell 4, site 130, O 131 (GaZn2)", "r²SCAN": 0.87, "LAK": 0.91, "HSE06": 0.96}, {"r²SCAN": 0.5, "LAK": 0.55, "HSE06": 0.54}, {"member": "cell 4, site 143, O 99 (Zn4)", "r²SCAN": 0.59, "LAK": 0.57}, {"member": "cell 4, site 96, O 78 (Ga2Zn)", "r²SCAN": 0.87, "LAK": 0.9}, {"note": "Its form leaves a lasting rearrangement of the film.", "r²SCAN": 0.48, "LAK": 0.5, "HSE06": 0.51}, {"member": "cell 5, site 117, O 109 (GaZn3)", "note": "Its form leaves a lasting rearrangement of the film.", "r²SCAN": -0.1, "LAK": -0.11, "HSE06": -0.08}, {"member": "cell 5, site 128, O 97 (GaZn3)", "note": "Its form leaves a lasting rearrangement of the film.", "r²SCAN": 0.77, "LAK": 0.79, "HSE06": 0.83}, {"member": "cell 5, site 81, O 100 (GaZn3)", "note": "Its form leaves a lasting rearrangement of the film.", "r²SCAN": 0.57, "LAK": 0.59}, {"member": "cell 6, site 100, O 99 (GaZn2)", "note": "Its form leaves a lasting rearrangement of the film.", "r²SCAN": 0.05, "LAK": 0.08, "HSE06": 0.05}, {"r²SCAN": 0.34, "LAK": 0.32, "HSE06": 0.34}, {"member": "cell 6, site 72, O 148 (GaZn3)", "r²SCAN": 0.49, "LAK": 0.5, "HSE06": 0.52}, {"member": "cell 6, site 91, O 89 (Zn3)", "r²SCAN": -0.65, "HSE06": -0.71}, {"note": "Its form leaves a lasting rearrangement of the film.", "r²SCAN": 0.73, "LAK": 0.75, "HSE06": 0.8}, {"r²SCAN": 0.37, "LAK": 0.38, "HSE06": 0.41}, {"member": "cell 7, site 131, O 82 (GaZn3)", "note": "Its form leaves a lasting rearrangement of the film.", "LAK": 0.59}, {"member": "cell 7, site 147, O 147 (GaZn3)", "r²SCAN": 0.19, "LAK": 0.22, "HSE06": 0.22}]}, {"quantity": "the O 1s shift of the most changed O within 4 Å at charge 0, with the hole, in eV", "methods_and_checks": ["Plane-wave PAW DFT in VASP 6.6.1, with the potentials In_d, Ga_d_GW, Zn, O and H, at 450 eV, in a periodic amorphous cell of about 72 metal atoms, made self-consistent at the one k-point (¼, ¼, ¼). Each run begins with a rough one in PBEsol, which in a charged cell gives a BRMIX warning, as it starts from neutral atoms. Every run is a single point at a structure that r²SCAN relaxed in our DFT code, in a cell that a learned potential had quenched. A defect's structure is a minimum from a search about one site. It needn't be the lowest there, nor its charge the stable one. The cell has one defect for about 100 O, and a uniform background cancels any charge. Its O are matched to the perfect film's by the least movement, which also names any vacant site, and a distance from the defect is from the nearest of that site and its H. r²SCAN and LAK are meta-GGAs, and HSE06 is a screened hybrid. A shift is a core electron's binding energy, as XPS sees it, less its element's mean in the perfect cell. An initial-state shift has no hole, and is that of the depth of r²SCAN's 1s level, for the metals too. A shift with the hole comes from the cost in total energy of taking an electron from one atom's O 1s, In 3d, Ga 2p or Zn 2p shell and out of the cell, while the valence electrons relax, without spin, and the atoms and the other core electrons are held. That cost less the 1s level's depth is set against its mean over eight O, or two atoms of that metal, drawn at random from the perfect cell, and the difference is added to the initial-state shift. A defect's cell is aligned with the perfect one on the levels of the half of the atoms that lie furthest from the defect. The atoms described are any hydroxyl's O, the nearest metal to any H on metal and, where electrons are trapped, the nearby metal or pair of metals whose spheres gain most s electrons in r²SCAN. Beside an H, those must also match the metals that hold the electrons in our DFT code. If that leaves no O or no metal, the most changed one is added, which is that within 4 Å whose 1s level the defect moves most, up or down. In, Ga and Zn count as bonded to O within 2.65, 2.35 and 2.5 Å, and to H within 2.45, 2.2 and 2.25, and H to O within 1.3. An initial-state shift can have the wrong sign beside a defect: in our first 450 or so defects, r²SCAN's hole added 0.4 to 1.0 eV at a hydroxyl, and took 0.3 to 1.0 eV from a metal with trapped electrons, 0.2 ± 0.1 from a hydride's metal and 0.1 ± 0.2 from an O beside a vacancy. Beside a charged defect that was alone, with no free carriers, the shifts would be roughly 0.2 eV higher for each positive charge and lower for each negative one, which can be 100% of them, and that isn't added. The few drawn atoms leave the zero of the shifts with a hole unsure by about 0.04 eV, or 8% of a shift of 0.5 eV. In five defects' cells, a cutoff of 600 eV or four k-points moved r²SCAN's shifts by at most 0.01 eV, or 2% of their mean size. Between gases, such shifts were within about 5% of those of PySCF with all electrons, though each metal had only two or three gases. No larger cell was tried, and no second code has repeated a film. Against hydroxyls' measured O 1s shifts in eight crystalline hydroxides and oxyhydroxides, r²SCAN's were 14% (0.16 eV) off on average, mostly too small, which passes our bar of 25%. LAK's and HSE06's were 12% off. In amorphous InGaZnO₄, ZnGa₂O₄ and ZnAl₂O₄, seven separations of O 1s from a metal's line, less the same in that metal's own oxide, were 92% (0.23 eV) off in r²SCAN, which misses that bar, though the sources themselves scatter by 0.1 to 0.3 eV. The shifts of metal–metal bonds in GaSe and InSe had the right sign and were 33% too small, but are too few for a test. No shift at a vacancy or a hydride was checked."], "members": [{"member": "cell 1, site 107, O 148 (Zn4)", "r²SCAN": -0.22, "LAK": -0.26, "HSE06": -0.26}, {"member": "cell 1, site 130, O 87 (GaZn2)", "r²SCAN": -0.29, "LAK": -0.3, "HSE06": -0.33}, {"member": "cell 1, site 76, O 144 (Zn3)", "r²SCAN": -0.84, "LAK": -0.84, "HSE06": -0.9}, {"member": "cell 1, site 86, O 118 (GaZn3)", "r²SCAN": -0.22, "LAK": -0.24, "HSE06": -0.24}, {"r²SCAN": -0.47, "LAK": -0.51, "HSE06": -0.51}, {"member": "cell 2, site 142, O 143 (GaZn3)", "r²SCAN": 0.34, "LAK": 0.32, "HSE06": 0.33}, {"member": "cell 2, site 72, O 86 (GaZn2)", "LAK": 0.19}, {"member": "cell 2, site 83, O 99 (Zn3)", "r²SCAN": -0.6, "HSE06": -0.68}, {"member": "cell 3, site 119, O 94 (Zn3)", "r²SCAN": -0.46, "LAK": -0.48, "HSE06": -0.54}, {"r²SCAN": -0.7, "LAK": -0.73, "HSE06": -0.76}, {"member": "cell 3, site 84, O 90 (Zn4)", "LAK": 0.11, "HSE06": 0.14}, {"member": "cell 3, site 90, O 141 (GaZn2)", "r²SCAN": -0.14, "LAK": -0.12, "HSE06": -0.16}, {"member": "cell 4, site 130, O 74 (GaZn2)", "r²SCAN": -0.45, "LAK": -0.45, "HSE06": -0.46}, {"member": "cell 4, site 141, O 139 (Zn4)", "r²SCAN": -0.4, "LAK": -0.43, "HSE06": -0.42}, {"member": "cell 4, site 143, O 105 (Zn5)", "r²SCAN": -0.23, "LAK": -0.26, "HSE06": -0.24}, {"member": "cell 4, site 96, O 96 (Zn4)", "r²SCAN": 0.16, "LAK": 0.15}, {"note": "Its form leaves a lasting rearrangement of the film.", "r²SCAN": -0.43, "LAK": -0.4, "HSE06": -0.46}, {"member": "cell 5, site 117, O 137 (GaZn2)", "r²SCAN": -0.14, "LAK": -0.12}, {"member": "cell 5, site 128, O 87 (Zn4)", "r²SCAN": -0.15}, {"member": "cell 5, site 81, O 100 (GaZn3)", "r²SCAN": 0.12, "HSE06": 0.12}, {"member": "cell 6, site 100, O 139 (GaZn3)", "r²SCAN": 0.22, "LAK": 0.22, "HSE06": 0.22}, {"r²SCAN": -0.29, "LAK": -0.31, "HSE06": -0.34}, {"member": "cell 6, site 72, O 105 (Zn4)", "r²SCAN": -0.22, "LAK": -0.25, "HSE06": -0.26}, {"member": "cell 6, site 91, O 91 (GaZn3)", "r²SCAN": 0.6, "LAK": 0.59, "HSE06": 0.59}, {"r²SCAN": -0.02, "LAK": -0.03, "HSE06": -0.04}, {"note": "Its form leaves a lasting rearrangement of the film.", "r²SCAN": 0.22}, {"member": "cell 7, site 131, O 132 (Ga3)", "LAK": 0.22, "HSE06": 0.23}, {"member": "cell 7, site 147, O 142 (Zn4)", "r²SCAN": -0.44, "LAK": -0.45, "HSE06": -0.48}]}, {"quantity": "the Zn 2p shift of a metal with a share of the trapped electrons at charge 0, with the hole, in eV", "methods_and_checks": ["Plane-wave PAW DFT in VASP 6.6.1, with the potentials In_d, Ga_d_GW, Zn, O and H, at 450 eV, in a periodic amorphous cell of about 72 metal atoms, made self-consistent at the one k-point (¼, ¼, ¼). Each run begins with a rough one in PBEsol, which in a charged cell gives a BRMIX warning, as it starts from neutral atoms. Every run is a single point at a structure that r²SCAN relaxed in our DFT code, in a cell that a learned potential had quenched. A defect's structure is a minimum from a search about one site. It needn't be the lowest there, nor its charge the stable one. The cell has one defect for about 100 O, and a uniform background cancels any charge. Its O are matched to the perfect film's by the least movement, which also names any vacant site, and a distance from the defect is from the nearest of that site and its H. r²SCAN and LAK are meta-GGAs, and HSE06 is a screened hybrid. A shift is a core electron's binding energy, as XPS sees it, less its element's mean in the perfect cell. An initial-state shift has no hole, and is that of the depth of r²SCAN's 1s level, for the metals too. A shift with the hole comes from the cost in total energy of taking an electron from one atom's O 1s, In 3d, Ga 2p or Zn 2p shell and out of the cell, while the valence electrons relax, without spin, and the atoms and the other core electrons are held. That cost less the 1s level's depth is set against its mean over eight O, or two atoms of that metal, drawn at random from the perfect cell, and the difference is added to the initial-state shift. A defect's cell is aligned with the perfect one on the levels of the half of the atoms that lie furthest from the defect. The atoms described are any hydroxyl's O, the nearest metal to any H on metal and, where electrons are trapped, the nearby metal or pair of metals whose spheres gain most s electrons in r²SCAN. Beside an H, those must also match the metals that hold the electrons in our DFT code. If that leaves no O or no metal, the most changed one is added, which is that within 4 Å whose 1s level the defect moves most, up or down. In, Ga and Zn count as bonded to O within 2.65, 2.35 and 2.5 Å, and to H within 2.45, 2.2 and 2.25, and H to O within 1.3. An initial-state shift can have the wrong sign beside a defect: in our first 450 or so defects, r²SCAN's hole added 0.4 to 1.0 eV at a hydroxyl, and took 0.3 to 1.0 eV from a metal with trapped electrons, 0.2 ± 0.1 from a hydride's metal and 0.1 ± 0.2 from an O beside a vacancy. Beside a charged defect that was alone, with no free carriers, the shifts would be roughly 0.2 eV higher for each positive charge and lower for each negative one, which can be 100% of them, and that isn't added. The few drawn atoms leave the zero of the shifts with a hole unsure by about 0.04 eV, or 8% of a shift of 0.5 eV. In five defects' cells, a cutoff of 600 eV or four k-points moved r²SCAN's shifts by at most 0.01 eV, or 2% of their mean size. Between gases, such shifts were within about 5% of those of PySCF with all electrons, though each metal had only two or three gases. No larger cell was tried, and no second code has repeated a film. Against hydroxyls' measured O 1s shifts in eight crystalline hydroxides and oxyhydroxides, r²SCAN's were 14% (0.16 eV) off on average, mostly too small, which passes our bar of 25%. LAK's and HSE06's were 12% off. In amorphous InGaZnO₄, ZnGa₂O₄ and ZnAl₂O₄, seven separations of O 1s from a metal's line, less the same in that metal's own oxide, were 92% (0.23 eV) off in r²SCAN, which misses that bar, though the sources themselves scatter by 0.1 to 0.3 eV. The shifts of metal–metal bonds in GaSe and InSe had the right sign and were 33% too small, but are too few for a test. No shift at a vacancy or a hydride was checked."], "members": [{"member": "cell 1, site 107, Zn 26 (3 O)", "r²SCAN": 0.46, "LAK": 0.44, "HSE06": 0.45}, {"member": "cell 1, site 107, Zn 49 (2 O)", "r²SCAN": 0.65, "LAK": 0.63, "HSE06": 0.63}, {"member": "cell 1, site 130, Zn 31 (3 O)", "r²SCAN": -0.22, "LAK": -0.28, "HSE06": -0.32}, {"member": "cell 1, site 130, Zn 41 (3 O)", "r²SCAN": 0.34, "LAK": 0.31, "HSE06": 0.27}, {"member": "cell 1, site 76, Zn 45 (2 O)", "r²SCAN": 0.68, "HSE06": 0.67}, {"member": "cell 2, site 108, Zn 43 (3 O)", "r²SCAN": 0.16, "LAK": 0.14, "HSE06": 0.11}, {"member": "cell 2, site 108, Zn 69 (2 O)", "HSE06": 0.59}, {"member": "cell 2, site 142, Zn 29 (3 O)", "r²SCAN": 0.31, "LAK": 0.3, "HSE06": 0.26}, {"member": "cell 2, site 72, Zn 66 (3 O)", "r²SCAN": 0.4, "LAK": 0.41, "HSE06": 0.35}, {"member": "cell 2, site 83, Zn 32 (3 O)", "r²SCAN": -0.43, "LAK": -0.44, "HSE06": -0.57}, {"r²SCAN": -0.32, "LAK": -0.33, "HSE06": -0.37}, {"r²SCAN": 0.0, "LAK": 0.04, "HSE06": -0.04}, {"member": "cell 3, site 90, Zn 22 (3 O)", "r²SCAN": -0.63, "LAK": -0.67, "HSE06": -0.73}, {"member": "cell 3, site 90, Zn 45 (3 O)", "r²SCAN": -0.31, "LAK": -0.32, "HSE06": -0.41}, {"member": "cell 4, site 130, Zn 18 (2 O)", "r²SCAN": 0.41, "LAK": 0.36, "HSE06": 0.36}, {"member": "cell 4, site 141, Zn 67 (2 O)", "r²SCAN": 0.39, "LAK": 0.33, "HSE06": 0.36}, {"member": "cell 4, site 143, Zn 33 (2 O)", "HSE06": 0.63}, {"member": "cell 4, site 143, Zn 53 (3 O)", "r²SCAN": 0.37, "LAK": 0.33, "HSE06": 0.34}, {"note": "Its form leaves a lasting rearrangement of the film.", "r²SCAN": -0.14, "LAK": -0.16, "HSE06": -0.23}, {"note": "Its form leaves a lasting rearrangement of the film.", "r²SCAN": -0.19, "HSE06": -0.28}, {"member": "cell 5, site 117, Zn 19 (3 O)", "r²SCAN": 0.74, "LAK": 0.77, "HSE06": 0.78}, {"member": "cell 5, site 128, Zn 42 (3 O)", "r²SCAN": 0.49, "LAK": 0.51, "HSE06": 0.47}, {"member": "cell 6, site 100, Zn 22 (3 O)", "r²SCAN": 0.02, "LAK": -0.01, "HSE06": -0.07}, {"r²SCAN": -0.39, "LAK": -0.44, "HSE06": -0.52}, {"member": "cell 6, site 91, Zn 41 (3 O)", "r²SCAN": -0.16, "LAK": -0.16, "HSE06": -0.27}, {"member": "cell 6, site 91, Zn 44 (3 O)", "r²SCAN": -0.28, "LAK": -0.31, "HSE06": -0.41}, {"r²SCAN": 0.0, "LAK": -0.08, "HSE06": -0.08}, {"r²SCAN": -0.05, "HSE06": -0.12}, {"note": "Its form leaves a lasting rearrangement of the film.", "r²SCAN": -0.35, "LAK": -0.4, "HSE06": -0.46}, {"note": "Its form leaves a lasting rearrangement of the film.", "r²SCAN": -0.19, "LAK": -0.24, "HSE06": -0.31}, {"member": "cell 7, site 131, Zn 17 (3 O)", "r²SCAN": 0.1, "LAK": 0.06, "HSE06": 0.04}, {"member": "cell 7, site 147, Zn 35 (3 O)", "r²SCAN": -0.12}, {"member": "cell 7, site 147, Zn 68 (3 O)", "r²SCAN": -0.16, "LAK": -0.22, "HSE06": -0.23}]}, {"quantity": "the Zn 2p shift of the most changed metal within 4 Å at charge +2, with the hole, in eV", "methods_and_checks": ["Plane-wave PAW DFT in VASP 6.6.1, with the potentials In_d, Ga_d_GW, Zn, O and H, at 450 eV, in a periodic amorphous cell of about 72 metal atoms, made self-consistent at the one k-point (¼, ¼, ¼). Each run begins with a rough one in PBEsol, which in a charged cell gives a BRMIX warning, as it starts from neutral atoms. Every run is a single point at a structure that r²SCAN relaxed in our DFT code, in a cell that a learned potential had quenched. A defect's structure is a minimum from a search about one site. It needn't be the lowest there, nor its charge the stable one. The cell has one defect for about 100 O, and a uniform background cancels any charge. Its O are matched to the perfect film's by the least movement, which also names any vacant site, and a distance from the defect is from the nearest of that site and its H. r²SCAN and LAK are meta-GGAs, and HSE06 is a screened hybrid. A shift is a core electron's binding energy, as XPS sees it, less its element's mean in the perfect cell. An initial-state shift has no hole, and is that of the depth of r²SCAN's 1s level, for the metals too. A shift with the hole comes from the cost in total energy of taking an electron from one atom's O 1s, In 3d, Ga 2p or Zn 2p shell and out of the cell, while the valence electrons relax, without spin, and the atoms and the other core electrons are held. That cost less the 1s level's depth is set against its mean over eight O, or two atoms of that metal, drawn at random from the perfect cell, and the difference is added to the initial-state shift. A defect's cell is aligned with the perfect one on the levels of the half of the atoms that lie furthest from the defect. The atoms described are any hydroxyl's O, the nearest metal to any H on metal and, where electrons are trapped, the nearby metal or pair of metals whose spheres gain most s electrons in r²SCAN. Beside an H, those must also match the metals that hold the electrons in our DFT code. If that leaves no O or no metal, the most changed one is added, which is that within 4 Å whose 1s level the defect moves most, up or down. In, Ga and Zn count as bonded to O within 2.65, 2.35 and 2.5 Å, and to H within 2.45, 2.2 and 2.25, and H to O within 1.3. An initial-state shift can have the wrong sign beside a defect: in our first 450 or so defects, r²SCAN's hole added 0.4 to 1.0 eV at a hydroxyl, and took 0.3 to 1.0 eV from a metal with trapped electrons, 0.2 ± 0.1 from a hydride's metal and 0.1 ± 0.2 from an O beside a vacancy. Beside a charged defect that was alone, with no free carriers, the shifts would be roughly 0.2 eV higher for each positive charge and lower for each negative one, which can be 100% of them, and that isn't added. The few drawn atoms leave the zero of the shifts with a hole unsure by about 0.04 eV, or 8% of a shift of 0.5 eV. In five defects' cells, a cutoff of 600 eV or four k-points moved r²SCAN's shifts by at most 0.01 eV, or 2% of their mean size. Between gases, such shifts were within about 5% of those of PySCF with all electrons, though each metal had only two or three gases. No larger cell was tried, and no second code has repeated a film. Against hydroxyls' measured O 1s shifts in eight crystalline hydroxides and oxyhydroxides, r²SCAN's were 14% (0.16 eV) off on average, mostly too small, which passes our bar of 25%. LAK's and HSE06's were 12% off. In amorphous InGaZnO₄, ZnGa₂O₄ and ZnAl₂O₄, seven separations of O 1s from a metal's line, less the same in that metal's own oxide, were 92% (0.23 eV) off in r²SCAN, which misses that bar, though the sources themselves scatter by 0.1 to 0.3 eV. The shifts of metal–metal bonds in GaSe and InSe had the right sign and were 33% too small, but are too few for a test. No shift at a vacancy or a hydride was checked."], "members": [{"member": "cell 1, site 107, Zn 51 (3 O)", "r²SCAN": 0.75, "LAK": 0.7, "HSE06": 0.81}, {"member": "cell 1, site 130, Zn 17 (3 O)", "note": "Its form leaves a lasting rearrangement of the film.", "r²SCAN": 1.13, "LAK": 1.14, "HSE06": 1.2}, {"member": "cell 1, site 76, Zn 66 (3 O)", "note": "Its form leaves a lasting rearrangement of the film.", "r²SCAN": 0.91, "HSE06": 0.97}, {"member": "cell 1, site 86, Zn 62 (3 O)", "note": "Its form lies over another that a wider search found at its site.", "r²SCAN": 1.27, "LAK": 1.27, "HSE06": 1.36}, {"member": "cell 1, site 86, from a later search, Zn 64 (3 O)", "note": "Its form leaves a lasting rearrangement of the film.", "r²SCAN": 1.36, "LAK": 1.36, "HSE06": 1.43}, {"member": "cell 2, site 108, Zn 69 (4 O)", "HSE06": -0.19}, {"member": "cell 2, site 142, Zn 36 (3 O)", "note": "Its form lies over another that a wider search found at its site.", "r²SCAN": 1.2, "LAK": 1.19, "HSE06": 1.28}, {"member": "cell 2, site 83, Zn 32 (3 O)", "note": "Its form leaves a lasting rearrangement of the film.", "r²SCAN": 0.53, "LAK": 0.55, "HSE06": 0.53}, {"member": "cell 3, site 119, Zn 65 (2 O)", "r²SCAN": 1.11, "LAK": 1.14, "HSE06": 1.14}, {"note": "Its form lies over another that a wider search found at its site."}, {"member": "cell 3, site 84, Zn 65 (3 O)", "note": "Its form leaves a lasting rearrangement of the film.", "r²SCAN": 0.67, "LAK": 0.71, "HSE06": 0.72}, {"member": "cell 3, site 90, Zn 22 (3 O)", "note": "Its form lies over another that a wider search found at its site.", "LAK": 0.9}, {"member": "cell 4, site 130, Zn 18 (3 O)", "r²SCAN": 1.51, "LAK": 1.5, "HSE06": 1.61}, {"member": "cell 4, site 143, Zn 33 (2 O)", "r²SCAN": 1.94, "LAK": 1.87, "HSE06": 2.12}, {"note": "Its form leaves a lasting rearrangement of the film.", "r²SCAN": 1.01, "LAK": 1.01, "HSE06": 1.11}, {"member": "cell 5, site 117, Zn 39 (4 O)", "note": "Its form leaves a lasting rearrangement of the film.", "r²SCAN": 0.59, "LAK": 0.63}, {"member": "cell 5, site 128, Zn 14 (3 O)", "note": "Its form leaves a lasting rearrangement of the film.", "LAK": 0.96, "HSE06": 1.03}, {"member": "cell 5, site 81, Zn 48 (3 O)", "note": "Its form leaves a lasting rearrangement of the film.", "r²SCAN": 0.9, "LAK": 0.9, "HSE06": 1.0}, {"member": "cell 6, site 100, Zn 25 (4 O)", "note": "Its form leaves a lasting rearrangement of the film.", "r²SCAN": 0.52, "LAK": 0.54, "HSE06": 0.53}, {"r²SCAN": 1.08, "LAK": 1.12, "HSE06": 1.15}, {"member": "cell 6, site 72, Zn 43 (3 O)", "r²SCAN": 0.74, "LAK": 0.77, "HSE06": 0.8}, {"member": "cell 6, site 91, Zn 60 (4 O)", "r²SCAN": 0.31, "LAK": 0.3, "HSE06": 0.31}, {"note": "Its form leaves a lasting rearrangement of the film.", "HSE06": 1.01}, {"r²SCAN": 0.63, "LAK": 0.63, "HSE06": 0.68}, {"member": "cell 7, site 147, Zn 68 (3 O)", "r²SCAN": 0.88}]}, {"quantity": "the Ga 2p shift of a metal with a share of the trapped electrons at charge 0, with the hole, in eV", "methods_and_checks": ["Plane-wave PAW DFT in VASP 6.6.1, with the potentials In_d, Ga_d_GW, Zn, O and H, at 450 eV, in a periodic amorphous cell of about 72 metal atoms, made self-consistent at the one k-point (¼, ¼, ¼). Each run begins with a rough one in PBEsol, which in a charged cell gives a BRMIX warning, as it starts from neutral atoms. Every run is a single point at a structure that r²SCAN relaxed in our DFT code, in a cell that a learned potential had quenched. A defect's structure is a minimum from a search about one site. It needn't be the lowest there, nor its charge the stable one. The cell has one defect for about 100 O, and a uniform background cancels any charge. Its O are matched to the perfect film's by the least movement, which also names any vacant site, and a distance from the defect is from the nearest of that site and its H. r²SCAN and LAK are meta-GGAs, and HSE06 is a screened hybrid. A shift is a core electron's binding energy, as XPS sees it, less its element's mean in the perfect cell. An initial-state shift has no hole, and is that of the depth of r²SCAN's 1s level, for the metals too. A shift with the hole comes from the cost in total energy of taking an electron from one atom's O 1s, In 3d, Ga 2p or Zn 2p shell and out of the cell, while the valence electrons relax, without spin, and the atoms and the other core electrons are held. That cost less the 1s level's depth is set against its mean over eight O, or two atoms of that metal, drawn at random from the perfect cell, and the difference is added to the initial-state shift. A defect's cell is aligned with the perfect one on the levels of the half of the atoms that lie furthest from the defect. The atoms described are any hydroxyl's O, the nearest metal to any H on metal and, where electrons are trapped, the nearby metal or pair of metals whose spheres gain most s electrons in r²SCAN. Beside an H, those must also match the metals that hold the electrons in our DFT code. If that leaves no O or no metal, the most changed one is added, which is that within 4 Å whose 1s level the defect moves most, up or down. In, Ga and Zn count as bonded to O within 2.65, 2.35 and 2.5 Å, and to H within 2.45, 2.2 and 2.25, and H to O within 1.3. An initial-state shift can have the wrong sign beside a defect: in our first 450 or so defects, r²SCAN's hole added 0.4 to 1.0 eV at a hydroxyl, and took 0.3 to 1.0 eV from a metal with trapped electrons, 0.2 ± 0.1 from a hydride's metal and 0.1 ± 0.2 from an O beside a vacancy. Beside a charged defect that was alone, with no free carriers, the shifts would be roughly 0.2 eV higher for each positive charge and lower for each negative one, which can be 100% of them, and that isn't added. The few drawn atoms leave the zero of the shifts with a hole unsure by about 0.04 eV, or 8% of a shift of 0.5 eV. In five defects' cells, a cutoff of 600 eV or four k-points moved r²SCAN's shifts by at most 0.01 eV, or 2% of their mean size. Between gases, such shifts were within about 5% of those of PySCF with all electrons, though each metal had only two or three gases. No larger cell was tried, and no second code has repeated a film. Against hydroxyls' measured O 1s shifts in eight crystalline hydroxides and oxyhydroxides, r²SCAN's were 14% (0.16 eV) off on average, mostly too small, which passes our bar of 25%. LAK's and HSE06's were 12% off. In amorphous InGaZnO₄, ZnGa₂O₄ and ZnAl₂O₄, seven separations of O 1s from a metal's line, less the same in that metal's own oxide, were 92% (0.23 eV) off in r²SCAN, which misses that bar, though the sources themselves scatter by 0.1 to 0.3 eV. The shifts of metal–metal bonds in GaSe and InSe had the right sign and were 33% too small, but are too few for a test. No shift at a vacancy or a hydride was checked."], "members": [{"member": "cell 1, site 86, Ga 0 (3 O)", "r²SCAN": 0.06, "LAK": 0.07, "HSE06": 0.07}, {"member": "cell 1, site 86, Ga 8 (3 O)", "r²SCAN": 0.05, "LAK": 0.07, "HSE06": 0.08}, {"member": "cell 2, site 72, Ga 0 (3 O)", "r²SCAN": -0.2, "LAK": -0.19}, {"member": "cell 2, site 83, Ga 3 (3 O)", "r²SCAN": -0.8, "LAK": -0.8, "HSE06": -0.9}, {"member": "cell 3, site 119, Ga 6 (3 O)", "r²SCAN": -0.43, "LAK": -0.42, "HSE06": -0.5}, {"member": "cell 3, site 84, Ga 4 (3 O)", "r²SCAN": 0.02, "LAK": 0.0, "HSE06": 0.0}, {"member": "cell 3, site 84, Ga 9 (3 O)", "r²SCAN": -0.12, "HSE06": -0.14}, {"member": "cell 4, site 130, Ga 6 (3 O)", "r²SCAN": -0.33, "LAK": -0.33, "HSE06": -0.37}, {"member": "cell 4, site 141, Ga 3 (3 O)"}, {"member": "cell 4, site 96, Ga 5 (3 O)", "r²SCAN": -0.24, "LAK": -0.26, "HSE06": -0.29}, {"member": "cell 4, site 96, Ga 9 (3 O)", "r²SCAN": -0.48, "LAK": -0.51, "HSE06": -0.52}, {"member": "cell 5, site 81, Ga 3 (3 O)", "r²SCAN": -0.12, "LAK": -0.12, "HSE06": -0.16}, {"member": "cell 6, site 100, Ga 3 (3 O)", "r²SCAN": -0.6}, {"r²SCAN": -0.81, "HSE06": -0.9}, {"member": "cell 6, site 72, Ga 4 (3 O)", "r²SCAN": -0.51, "LAK": -0.53}, {"member": "cell 6, site 72, Ga 8 (3 O)", "r²SCAN": -0.47, "LAK": -0.49, "HSE06": -0.54}, {"member": "cell 7, site 131, Ga 6 (3 O)", "r²SCAN": -0.34, "LAK": -0.35, "HSE06": -0.4}]}, {"quantity": "the Ga 2p shift of the most changed metal within 4 Å at charge +2, with the hole, in eV", "methods_and_checks": ["Plane-wave PAW DFT in VASP 6.6.1, with the potentials In_d, Ga_d_GW, Zn, O and H, at 450 eV, in a periodic amorphous cell of about 72 metal atoms, made self-consistent at the one k-point (¼, ¼, ¼). Each run begins with a rough one in PBEsol, which in a charged cell gives a BRMIX warning, as it starts from neutral atoms. Every run is a single point at a structure that r²SCAN relaxed in our DFT code, in a cell that a learned potential had quenched. A defect's structure is a minimum from a search about one site. It needn't be the lowest there, nor its charge the stable one. The cell has one defect for about 100 O, and a uniform background cancels any charge. Its O are matched to the perfect film's by the least movement, which also names any vacant site, and a distance from the defect is from the nearest of that site and its H. r²SCAN and LAK are meta-GGAs, and HSE06 is a screened hybrid. A shift is a core electron's binding energy, as XPS sees it, less its element's mean in the perfect cell. An initial-state shift has no hole, and is that of the depth of r²SCAN's 1s level, for the metals too. A shift with the hole comes from the cost in total energy of taking an electron from one atom's O 1s, In 3d, Ga 2p or Zn 2p shell and out of the cell, while the valence electrons relax, without spin, and the atoms and the other core electrons are held. That cost less the 1s level's depth is set against its mean over eight O, or two atoms of that metal, drawn at random from the perfect cell, and the difference is added to the initial-state shift. A defect's cell is aligned with the perfect one on the levels of the half of the atoms that lie furthest from the defect. The atoms described are any hydroxyl's O, the nearest metal to any H on metal and, where electrons are trapped, the nearby metal or pair of metals whose spheres gain most s electrons in r²SCAN. Beside an H, those must also match the metals that hold the electrons in our DFT code. If that leaves no O or no metal, the most changed one is added, which is that within 4 Å whose 1s level the defect moves most, up or down. In, Ga and Zn count as bonded to O within 2.65, 2.35 and 2.5 Å, and to H within 2.45, 2.2 and 2.25, and H to O within 1.3. An initial-state shift can have the wrong sign beside a defect: in our first 450 or so defects, r²SCAN's hole added 0.4 to 1.0 eV at a hydroxyl, and took 0.3 to 1.0 eV from a metal with trapped electrons, 0.2 ± 0.1 from a hydride's metal and 0.1 ± 0.2 from an O beside a vacancy. Beside a charged defect that was alone, with no free carriers, the shifts would be roughly 0.2 eV higher for each positive charge and lower for each negative one, which can be 100% of them, and that isn't added. The few drawn atoms leave the zero of the shifts with a hole unsure by about 0.04 eV, or 8% of a shift of 0.5 eV. In five defects' cells, a cutoff of 600 eV or four k-points moved r²SCAN's shifts by at most 0.01 eV, or 2% of their mean size. Between gases, such shifts were within about 5% of those of PySCF with all electrons, though each metal had only two or three gases. No larger cell was tried, and no second code has repeated a film. Against hydroxyls' measured O 1s shifts in eight crystalline hydroxides and oxyhydroxides, r²SCAN's were 14% (0.16 eV) off on average, mostly too small, which passes our bar of 25%. LAK's and HSE06's were 12% off. In amorphous InGaZnO₄, ZnGa₂O₄ and ZnAl₂O₄, seven separations of O 1s from a metal's line, less the same in that metal's own oxide, were 92% (0.23 eV) off in r²SCAN, which misses that bar, though the sources themselves scatter by 0.1 to 0.3 eV. The shifts of metal–metal bonds in GaSe and InSe had the right sign and were 33% too small, but are too few for a test. No shift at a vacancy or a hydride was checked."], "members": [{"member": "cell 2, site 72, Ga 0 (3 O)", "r²SCAN": 1.2, "LAK": 1.19, "HSE06": 1.39}, {"member": "cell 4, site 141, Ga 3 (4 O)"}, {"member": "cell 4, site 96, Ga 9 (3 O)", "r²SCAN": 1.14, "LAK": 1.12, "HSE06": 1.31}, {"member": "cell 7, site 131, Ga 11 (3 O)", "note": "Its form leaves a lasting rearrangement of the film.", "r²SCAN": 0.74, "LAK": 0.71, "HSE06": 0.84}]}]}